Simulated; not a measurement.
{"formula": "LaBr3", "space_group": "P6_3/m", "property": "relaxed structure and ground state", "method": {"name": "r²SCAN+D3", "program": "dft", "in_general": "The crystal is relaxed with density functional theory in a plane-wave PAW code, using r²SCAN+D3, with spin. That is r²SCAN, a meta-GGA functional, with the D3(BJ) correction for dispersion forces. DFT starts from a learned potential's guess (PET-MAD or PET-OMat) where that lies near the starting structure, and from the starting structure too where the guess goes far. A few collinear magnetic orders are tried wherever a moment survives, and the relaxation keeps the starting symmetry unless such an order lowers it. All this is at 0 K, for perfectly ordered crystals, without zero-point energy, spin–orbit coupling or a Hubbard U. D3 adds an attraction between pairs of atoms, whose strength goes by their elements and their numbers of neighbours. It is used with Becke–Johnson damping and without its three-body term. D4 has one, but its pair terms differ too, since they depend on charges and have other fitted numbers. In the binding between layers, chains or molecules, that difference outweighed the triples in about half of 38 crystals that we compared. For some elements the pairs' strength can change abruptly with the number of neighbours, which put steps of up to 75 meV per atom in the energies of their measured crystals as we scaled the cells. Such steps turned up with Cr, Mn, Fe, Co, Ni, Ge, Mo, Tc, Ru, Pd, In, Sn, W, Re, Tl and Pb, though seldom with some of them."}, "values": {"volume_Å3_per_atom": 31.08, "density_g_per_cm3": 5.06, "formation_energy_eV_per_atom": -2.308, "band_gap_eV": 3.6, "least_direct_gap_eV": 3.6, "magnetic_order": "none"}, "structure": {"cell": {"a": 7.976, "c": 4.513}, "sites": [["La", "2c", "1/3", "2/3", 0.25], ["Br", "6h", 0.3846, 0.0861, 0.25]], "relaxed_in": "r²SCAN+D3", "starting_structure": "a measured one from the Crystallography Open Database", "before_relaxation": {"space_group": "P6_3/m", "cell": {"a": 7.965, "c": 4.512}, "sites": [["La", "2c", "1/3", "2/3", 0.25], ["Br", "6h", 0.3851, 0.0863, 0.25]]}}, "measured": ["Measured at an unlisted temperature: a = 7.965 Å and c = 4.512 Å (Krämer et al., Zeitschrift für anorganische und allgemeine Chemie 575, 61, 1989; COD 1540318). The relaxed volume is 0.3% larger. In the measured cell, the relaxed fractional coordinates put every atom within 0.01 Å of its measured place."], "notes_on_the_results": {"notes": ["Relaxed LaBr₃: space group P6_3/m, 8 atoms in the primitive cell, 31.08 Å³ per atom, 5.06 g/cm³", "Neighbours: La has 9 Br (6 at 3.10 and 3 at 3.16 Å) [LaBr₉ tricapped trigonal prism]. Br has 3 La (2 at 3.10 and 1 at 3.16 Å).", "Formation energy: −2.308 eV per atom, from double hcp La (space group P6_3/mmc) and solid Br₂ (space group Cmce).", "Magnetism: no moments survive from a start with parallel spins.", "Band gap (r²SCAN+D3): 3.60 eV, direct, at Γ. The conduction bands are as low at a point near k = (0, 0, 0.33), to within 0.01 eV. Here k is in the reciprocal axes of the conventional cell."]}, "run_times": {"this_calculation": ["r²SCAN+D3 single point, 2 runs (8 atoms): 8 s (45 k-points, spin-polarised) and 8 s (200 k-points) on 4 vCPUs.", "r²SCAN+D3 relaxation (8 atoms, 45 k-points, 5 steps): 8 s on 4 vCPUs (Intel Xeon).", "r²SCAN+D3 single point with band energies, 2 runs (8 atoms, 45 k-points): 5 s (bands at 9 k-points) and 10 s (bands at 57 k-points) on 4 vCPUs.", "s-dftd3, D3 dispersion energies at several volumes (8 atoms): 1 s on 4 vCPUs (Intel Xeon).", "Together these used 2.7 vCPU-minutes."]}}